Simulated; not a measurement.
{"material": "amorphous Ge₃₇Si₂₄S₃₉", "family": "selector and phase-change alloys", "design": {"base": "Ge", "second": "Si", "second_percent": 24, "third": "S", "third_percent": 39, "fourth": null, "fourth_percent": 0}, "nominal_atomic_percent": {"Ge": 37.0, "S": 39.0, "Si": 24.0}, "method": "One cell of this glass, which learned potentials quenched from the melt and DFT then relaxed. One cell's values scatter about the glass's. The melts were cooled under a load, which was chosen to bring six trial glasses near their measured densities. So fast a quench leaves more disorder than a real glass has, and the composition may really crystallise or unmix. VASP then calculated the cells in r²SCAN+rVV10 at one k-point, without spin. A cell counts as relaxed if no force is over 0.15 eV/Å. A learned potential proposes how the ions follow a strain or a field, and directions in which it slides are pinned. That can leave one cell's modulus a fifth too high. The moduli are Voigt's averages, an upper bound. Neighbours are counted within 0.4 Å of the sum of their covalent radii but not across four-membered rings, and their means are over the atoms. The mean bond length averages each kind of bond's median. The formation energy is from the elements' crystals and molecules, whose runs had their own cutoff and k-meshes, with no correction. The electrons' responses are plain r²SCAN's. The spectrum is of independent electrons on a finer mesh, with the empty bands raised by HSE06's shift. Tauc's line is fitted where α is 100,000 to 400,000 per cm. The index is at 1550 nm, from that spectrum alone. The index leaves out the defects' absorption, below the Tauc gap or under 0.25 eV in r²SCAN. A nearly gapless cell's index can be a fifth from the others'.", "check_against_measurements": {"summary": "Against measurements on chalcogenide films and glasses, this method's mean error, and its root-mean-square error in a change, were: density 3% low and 4% (32 cases, and 1 with no value); Young's modulus 14% low and 20% (32 cases); index 7% high and 11% (18 cases); dielectric constant κ 4% high and 24% (8 cases, and 2 with no value); Tauc gap 22% low and 29% (27 cases). Over amorphous materials of all sorts, they were 1% high and 2% for 50 bond lengths, and 1% high and 13% for 53 coordination numbers. Between like materials the Tauc gap did no better than predicting no change. There were too few cases to judge dielectric constant κ. No formation energy or thermal conductivity was compared.", "properties": {"density": {"bar": "met", "least_change_taken_as_resolved": "10%"}, "Young's modulus": {"bar": "missed, with an error in a change of 20%, against a bar of 13% and 44% for predicting no change", "least_change_taken_as_resolved": "22%"}, "refractive index": {"bar": "missed, with an error in a change of 11%, against a bar of 3.5% and 22% for predicting no change", "least_change_taken_as_resolved": "13%"}, "mean bond length": {"bar": "missed, with an error in a change of 2.7% among films, against a bar of 2% and 22% for predicting no change", "least_change_taken_as_resolved": "4%"}, "mean coordination number": {"bar": "missed, with an error in a change of 13% (15% among films), against a bar of 10% and 69% for predicting no change", "least_change_taken_as_resolved": "17%"}}, "failed": {"Tauc gap, between like materials": "an error in a change of 29%, against a bar of 9% and 24% for predicting no change"}}, "caution": "Some of these results are doubtful; see the notes after them.", "atoms_in_the_cell": {"Ge": 37, "S": 39, "Si": 24}, "density_g_per_cm3": 3.122, "youngs_modulus_gpa": 37.603, "mean_coordination": 3.18, "mean_bond_length_angstrom": 2.311, "formation_energy_ev_per_atom": -0.212, "static_dielectric_constant": 10.356, "refractive_index": 3.059, "tauc_gap_ev": 1.233, "bulk_modulus_gpa": 25.668, "shear_modulus_gpa": 14.972, "electronic_dielectric_constant": 8.099, "hse06_gap_between_levels_at_gamma_ev": 0.832, "failures": [], "structure_from_the_learned_potential": {"cubic_cell_side_angstrom": 13.481, "positions_angstrom": {"Ge": [[11.132, 6.263, 11.731], [0.447, 2.986, 7.596], [12.126, 6.413, 2.665], [5.753, 3.789, 0.838], [0.63, 3.718, 11.295], [10.915, 7.972, 8.268], [12.508, 6.115, 0.3], [2.395, 5.929, 2.043], [13.228, 3.727, 0.093], [12.823, 4.981, 6.604], [0.881, 6.917, 3.845], [2.093, 0.489, 9.362], [5.421, 6.841, 9.519], [0.118, 1.929, 9.792], [2.524, 11.987, 10.785], [10.534, 4.982, 5.514], [11.957, 1.786, 1.059], [11.845, 10.263, 7.829], [1.267, 7.022, 0.129], [3.639, 2.754, 0.068], [9.677, 7.238, 6.288], [8.736, 3.547, 6.491], [9.556, 7.576, 10.243], [6.221, 6.952, 3.846], [11.477, 4.181, 3.382], [3.895, 5.891, 11.203], [13.266, 5.877, 10.423], [1.771, 7.098, 11.269], [7.775, 6.058, 9.383], [4.88, 5.987, 1.909], [10.326, 8.093, 2.494], [3.082, 3.611, 11.351], [8.133, 3.658, 10.072], [1.741, 3.599, 1.523], [0.252, 3.139, 3.566], [8.687, 6.545, 3.581], [9.634, 4.289, 11.899]], "S": [[5.364, 2.48, 8.275], [0.019, 1.063, 4.539], [0.685, 10.71, 10.897], [4.652, 9.012, 12.666], [8.475, 0.517, 9.187], [7.434, 13.089, 5.932], [4.88, 4.258, 5.341], [8.702, 5.078, 1.682], [5.585, 10.589, 2.742], [9.003, 10.592, 4.086], [3.626, 10.171, 9.525], [0.995, 8.505, 8.002], [2.421, 4.034, 8.096], [10.041, 3.568, 8.568], [8.278, 1.307, 12.978], [8.409, 9.668, 13.258], [5.762, 0.059, 1.159], [2.157, 9.872, 1.555], [5.464, 0.816, 11.063], [6.814, 10.404, 10.142], [9.273, 10.963, 7.582], [7.154, 6.86, 12.65], [3.406, 12.194, 12.83], [4.424, 7.04, 7.474], [0.372, 12.789, 0.395], [2.669, 12.539, 3.313], [1.047, 4.855, 5.029], [6.363, 9.729, 6.293], [10.816, 0.59, 6.877], [11.987, 9.825, 13.441], [10.036, 11.206, 10.895], [10.27, 12.461, 0.826], [3.271, 1.615, 5.511], [1.434, 12.923, 7.45], [12.803, 11.302, 3.059], [8.368, 1.77, 2.964], [12.143, 9.691, 5.615], [3.402, 9.274, 4.778], [11.683, 0.867, 10.315]], "Si": [[7.967, 11.01, 5.837], [8.993, 13.086, 7.359], [1.166, 11.702, 2.084], [7.084, 1.768, 1.232], [7.658, 4.865, 13.195], [13.017, 6.819, 8.247], [10.363, 8.962, 4.714], [7.891, 5.812, 7.02], [5.771, 6.067, 6.089], [4.024, 1.944, 9.873], [4.488, 0.585, 12.971], [5.054, 6.906, 13.109], [10.082, 2.444, 13.278], [1.3, 1.218, 6.223], [12.18, 11.623, 1.08], [1.702, 9.067, 9.955], [3.487, 10.561, 3.096], [10.144, 10.804, 12.972], [8.583, 9.616, 11.101], [5.23, 9.035, 10.593], [3.912, 3.137, 6.85], [10.352, 1.454, 8.788], [9.727, 3.202, 2.068], [5.524, 9.169, 4.365]]}}, "structure_relaxed_by_dft": {"cubic_cell_side_angstrom": 13.487, "positions_angstrom": {"Ge": [[11.073, 6.269, 11.731], [0.472, 2.94, 7.584], [12.095, 6.315, 2.549], [5.67, 3.77, 0.829], [0.626, 3.711, 11.237], [10.901, 7.896, 8.21], [12.597, 6.133, 0.217], [2.195, 6.048, 1.854], [13.174, 3.704, 13.479], [12.91, 4.937, 6.615], [0.808, 6.902, 3.812], [2.132, 0.462, 9.3], [5.418, 6.811, 9.535], [0.153, 1.873, 9.785], [2.532, 11.923, 10.668], [10.688, 4.862, 5.608], [12.026, 1.748, 1.048], [11.812, 10.208, 7.797], [1.065, 7.639, 0.222], [3.56, 2.699, 0.052], [9.739, 7.141, 6.161], [8.81, 3.493, 6.576], [9.532, 7.592, 10.222], [6.028, 7.102, 3.8], [11.42, 4.146, 3.401], [3.812, 5.901, 11.192], [13.224, 5.86, 10.421], [1.662, 7.108, 11.382], [7.77, 6.027, 9.411], [4.695, 5.998, 1.87], [10.462, 8.143, 2.444], [3.081, 3.591, 11.323], [8.038, 3.618, 10.147], [1.684, 3.685, 1.416], [0.228, 3.075, 3.472], [8.477, 7.036, 3.218], [9.559, 4.329, 11.983]], "S": [[5.363, 2.456, 8.225], [13.436, 1.027, 4.532], [0.669, 10.684, 10.748], [4.649, 9.018, 12.609], [8.481, 0.499, 9.256], [7.449, 13.019, 6.018], [4.925, 4.251, 5.292], [8.256, 5.034, 2.001], [5.767, 10.9, 3.197], [9.002, 10.554, 4.121], [3.6, 10.108, 9.423], [1.015, 8.389, 7.927], [2.438, 4.069, 8.046], [10.044, 3.546, 8.712], [8.301, 1.282, 13.074], [8.358, 9.776, 13.202], [5.733, 0.004, 1.107], [2.642, 9.947, 1.707], [5.503, 0.856, 11.054], [6.786, 10.416, 10.094], [9.341, 10.951, 7.64], [7.129, 6.888, 12.702], [3.49, 12.123, 12.689], [4.478, 6.978, 7.433], [0.511, 12.612, 0.341], [2.596, 12.707, 3.364], [1.016, 4.79, 4.948], [6.56, 9.541, 6.477], [10.862, 0.572, 6.975], [11.941, 9.718, 13.299], [10.03, 11.23, 10.841], [10.445, 12.435, 0.806], [3.246, 1.676, 5.442], [1.463, 12.917, 7.362], [12.989, 10.965, 2.919], [8.266, 1.76, 3.033], [12.172, 9.683, 5.58], [3.431, 9.586, 5.057], [11.714, 0.859, 10.401]], "Si": [[8.026, 10.955, 5.923], [9.024, 13.084, 7.432], [1.342, 11.597, 2.051], [7.027, 1.733, 1.254], [7.62, 4.924, 13.32], [13.025, 6.77, 8.243], [10.385, 8.962, 4.714], [7.951, 5.775, 7.035], [5.843, 6.037, 6.057], [4.061, 1.933, 9.851], [4.469, 0.552, 12.924], [5.007, 6.916, 13.087], [10.019, 2.54, 13.455], [1.296, 1.205, 6.161], [12.318, 11.449, 0.988], [1.685, 8.972, 9.897], [3.644, 10.848, 3.35], [10.153, 10.832, 12.92], [8.567, 9.661, 11.057], [5.22, 9.031, 10.537], [3.916, 3.159, 6.811], [10.364, 1.431, 8.877], [9.568, 3.265, 2.166], [5.505, 9.301, 4.607]]}}, "notes_on_the_results": {"known_limit": "A later test found that the cells of amorphous Ge₃₇Si₂₄S₃₉ have partly unmixed. On average, Ge is 58% of the atoms in a cell's richer half and 14% in the other, where a random mix would give about 45% and 29%. The means over the cells may therefore depend on their size, and needn't be a uniform film's."}, "run_times": ["melt and quench on a learned NEP in LAMMPS, and an anneal on PET-MAD-S 1.6, 6 runs (100 atoms): 1,198 to 1,585 s each on 4 vCPUs (AMD EPYC).", "r²SCAN+rVV10 relaxation in VASP, 6 runs (100 atoms): 375 to 1,338 s each on 16 vCPUs (AMD EPYC, Intel Xeon).", "r²SCAN response to a field in VASP, 4 runs (100 atoms): 1,176 to 2,385 s each on 16 vCPUs (AMD EPYC, Intel Xeon).", "r²SCAN+rVV10 force constants in VASP, 4 runs (100 atoms): 428 to 744 s each on 16 vCPUs (AMD EPYC, Intel Xeon).", "r²SCAN+rVV10 elastic constants in VASP, 6 runs (100 atoms): 760 to 1,409 s each on 16 vCPUs (AMD EPYC).", "HSE06 levels in VASP, 4 runs (100 atoms): 112 to 219 s each on 16 vCPUs (AMD EPYC).", "r²SCAN optical spectrum in VASP, 4 runs (100 atoms): 391 to 756 s each on 16 vCPUs (AMD EPYC)."]}